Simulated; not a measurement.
{"material": "A free film of polar orthorhombic (Pca2₁) Hf0.5Zr0.5O2 with (011) faces, 12 layers of cations thick, at its crystal's own lattice, with 3 × (H2O taken up) on each face of the cell, with 1 × (H⁺ taken off on the polarisation's positive face and H⁺ added on its negative one) in the cell", "series": ["A free film of polar orthorhombic (Pca2₁) Hf0.5Zr0.5O2 with (011) faces, at its crystal's own lattice, with 3 × (H2O taken up) on each face of the cell, with 1 × (H⁺ taken off on the polarisation's positive face and H⁺ added on its negative one) in the cell. What changes is the thickness.", "A free film of a compound in the phase polar orthorhombic (Pca2₁) with (011) faces, 12 layers of cations thick, at its crystal's own lattice, with 3 × (H2O taken up) on each face of the cell, with 1 × (H⁺ taken off on the polarisation's positive face and H⁺ added on its negative one) in the cell. What changes is the compound."], "method": "Plane-wave PAW DFT in VASP 6.6.1, with static nuclei and a 600 eV cutoff, on a neutral periodic film of Zr12Hf12O54H12 with 14 Å of vacuum and a dipole correction. It was cut from the crystal's r²SCAN+rVV10 structure (indexed on a cell of 5.248, 5.039 and 5.061 Å at 90.0°, 90.2° and 90.0°), with a face of 5.248 × 7.142 Å at 89.9°. Hf and Zr fill alternate planes, which cross the film. Energies are on a 2×1 k-mesh that is shifted off Γ. Levels are on a 2×2 one with Γ, which can miss a band's edge, and so are HSE06's energies, as differences from r²SCAN+rVV10's. One-shot HSE06 is HSE06's energy and levels on r²SCAN+rVV10's orbitals, without self-consistency. There is no vibrational energy, substrate or electrode. The learned potential PET-MAD, with an electrostatic term of ours, relaxed 1762 arrangements of a face on 2 cuts of the crystal, with the inside held, and then 64 whole films. It also relaxed 5 starts made from the forms that like films take at another thickness or strain, in a smaller cell or in a like compound, or from its own with Hf and Zr exchanged. This film comes from such a start. With steps from PET-MAD, r²SCAN+rVV10 relaxed 10 structures, and this is the lowest that keeps the phase. The others ended +0.06, +0.09, +0.10, +0.10, +0.11, +0.14, +0.21, +0.22 and +0.26 eV from it. No larger cell was searched, and no other phase unless this film or a like one fell into it. Every atom was free, with no symmetry. The other functionals' values are single points on that structure and on its crystal's. By our own marks, a film keeps its phase if at most a twentieth of its middle layers' bonds break, as few are new, and as vectors they lie within 0.35 Å of the crystal's on average. A bond that moves by over 1.2 Å counts as broken.", "known_errors": ["We have no measured energy for this sort of ending.", "The crystals' ionisation energies in HSE06, one-shot or self-consistent, against 9 from photoemission on oxides and GaN: 7% off on average (our mark is 10%), and 3 are too large in size; the changes between them are 71% off (mark 50%), and 24 of 27 go the right way. This missed our marks.", "A search with twice the effort, from another seed, found a lower form, by over 0.02 J/m², in 3 of 34 films with an ending or moved ions that keep their phase. The largest gain was 0.09 J/m², or 8% of their mean surface energy.", "The records give the forms so found, but a film with no such start may have missed as much.", "With hydrogen on the faces, the levels depend on which of several nearly tied arrangements is lowest. In 33 of our first 94 watered films with several forms, those within 0.1 eV of each other differed by over 0.5 eV in the vacuum's step, and by up to 1.9 eV, or 30% of an ionisation energy.", "In PBEsol, Quantum ESPRESSO's energies for each area differ from VASP's by 1.1% on average, in 82 of our bare films.", "On average over the 306 of our bare Hf0.5Zr0.5O2 films that had both, one-shot HSE06 differs from self-consistent HSE06 by 0.2% in the energy for each area, +0.05 eV (+0.6%) in the ionisation energy and +0.13 eV (+2.4%) in the gap."], "doubts": ["Some of these results are doubtful; see the notes after them."], "thickness_at_the_crystal's_density_nm": 2.14, "r²SCAN+rVV10_phase": "Of the 81 bonds that its middle has as cut, it has broken 0, and it has made 0 new. As vectors they lie 0.02 Å from the crystal's. The coordination there is 6.8. So it keeps its phase.", "energies": {"about": "The film's energy over that of its crystal and the gases, for the area of its two faces, so it's their mean. The cell takes up 6 H2O, as free molecules at 0 K.", "surface_energy_J_per_m2": {"r²SCAN+rVV10": -0.11, "r²SCAN": -0.168, "PBEsol": -0.25, "LDA": -0.512, "one-shot HSE06": -0.075}, "the_compound's_usual_phase": "monoclinic (P2₁/c)", "the_film's_energy_over_that_phase's_crystal_and_the_gases_meV_per_cation": {"r²SCAN+rVV10": 17.2, "r²SCAN": 21.8, "PBEsol": 6.5, "LDA": -56.5, "one-shot HSE06": 51.6}, "its_own_crystal's_part_of_that_meV_per_cation": {"r²SCAN+rVV10": 38.7, "r²SCAN": 54.6, "PBEsol": 55.2, "LDA": 43.3, "one-shot HSE06": 66.1}, "coverage": "8.00 × (H2O taken up) per nm²", "energy_of_the_change_from_the_bare_film_eV": {"for": "the whole cell", "r²SCAN+rVV10": -11.149, "r²SCAN": -10.174, "PBEsol": -10.032, "LDA": -12.421, "one-shot HSE06": -9.015, "methods_agree_on_the_sign": "yes"}}, "r²SCAN+rVV10_stress": {"about": "The film's stress beyond its crystal's, as the mean of its two faces. It's positive where a face would shrink, and x is along the cell's first axis.", "surface_stress_N_per_m": {"xx": -0.18, "yy": 1.18, "xy": -0.12}}, "r²SCAN+rVV10_polarisation": {"the_crystal's_bound_charge_by_formal_charges": "0.91 e on each face of the cell (39 μC/cm²), positive on the bottom", "opposite_charge_of_the_moved_ions_e": 1, "cations'_mean_shift_against_the_anions_along_x_y_and_the_normal_A": {"in_the_crystal": [0.016, 0.204, -0.203], "in_the_film's_middle": [0.015, 0.205, -0.219]}, "about_that_shift": "The film's is the crystal's, plus the mean change in each middle cation's offset from the centre of the 8 anions that are its nearest in the unstrained crystal.", "that_shift_in_the_middle_along_the_crystal's_as_percent_of_it": 104}, "levels_eV": {"the_top's_vacuum_over_the_bottom's": {"r²SCAN+rVV10": 0.51, "r²SCAN": 0.5, "PBEsol": 0.55, "LDA": 0.6}, "about_the_edges": "Against the vacuum beside each face. The film's own edges are its last filled and first empty levels, wherever in the film they lie. The crystal's edges are those of the bulk, placed by the mean potential at the middle layers' cations, so they leave out surface states and confinement.", "the_film's_own_edges": {"r²SCAN+rVV10": {"top": {"ionisation_energy": 6.56, "electron_affinity": 2.02}, "bottom": {"ionisation_energy": 6.06, "electron_affinity": 1.52}, "gap": 4.54}, "one-shot HSE06": {"top": {"ionisation_energy": 7.31, "electron_affinity": 1.54}, "bottom": {"ionisation_energy": 6.81, "electron_affinity": 1.04}, "gap": 5.77}}, "the_crystal's_edges": {"r²SCAN+rVV10": {"top": {"ionisation_energy": 6.56, "electron_affinity": 1.99}, "bottom": {"ionisation_energy": 6.06, "electron_affinity": 1.49}, "gap": 4.58}, "one-shot HSE06": {"top": {"ionisation_energy": 7.31, "electron_affinity": 1.52}, "bottom": {"ionisation_energy": 6.81, "electron_affinity": 1.02}, "gap": 5.79}}, "change_in_the_crystal's_ionisation_energy_from_the_bare_film_as_the_faces'_mean": {"r²SCAN+rVV10": -0.18, "one-shot HSE06": -0.19, "methods_agree_on_the_sign": "yes"}}, "r²SCAN+rVV10_structure": {"about": "Coordinations are Hoppe's effective ones, with their weighted bond lengths. An anion's charge is Bader's, with its hydrogens'. A face's anions are those down to 1.2 Å under its outer layer of cations.", "space_group_within_0.05_A": "P1", "its_cut_leaves_two_like_faces": false, "the_crystal": {"coordination": 6.8, "bond_A": 2.139, "bader_charge_e": 2.67, "anions": ["4 O on 3 cations at 2.11 Å, -1.33 e", "4 O on 4 cations at 2.18 Å, -1.34 e"]}, "layers_of_cations_from_the_top": {"coordination": [6.3, 6.7, 6.7, 6.8, 6.8, 6.8, 6.8, 6.8, 6.8, 6.8, 6.6, 6.2], "bond_A": [2.117, 2.139, 2.14, 2.139, 2.139, 2.14, 2.14, 2.141, 2.141, 2.144, 2.144, 2.104], "bader_charge_e": [2.66, 2.68, 2.67, 2.67, 2.67, 2.67, 2.67, 2.67, 2.67, 2.67, 2.67, 2.66]}, "spacings_between_them_A": [1.706, 1.813, 1.774, 1.797, 1.774, 1.795, 1.77, 1.801, 1.752, 1.83, 1.622], "their_changes_from_the_crystal's_percent": [-4.0, 1.0, -0.1, 0.1, -0.2, 0.1, -0.4, 0.4, -1.4, 2.0, -8.7], "each_face's_anions_and_any_foreign_ones_inside": {"top": ["3 O on 3 cations at 2.10 Å, -1.31 e", "1 OH on 1 cation at 2.09 Å, -0.68 e", "2 OH on 2 cations at 2.21 Å, -0.71 e", "1 OH2 on 0 cations, +0.00 e", "1 OH2 on 1 cation at 2.25 Å, +0.02 e"], "bottom": ["1 O on 2 cations at 2.01 Å, -1.28 e", "2 O on 3 cations at 2.11 Å, -1.32 e", "2 OH on 1 cation at 2.07 Å, -0.69 e", "1 OH on 3 cations at 2.26 Å, -0.69 e", "1 OH2 on 1 cation at 2.18 Å, +0.00 e"]}, "cell_A": [[5.248, 0.0, 0.0], [0.018, 7.142, 0.0], [0.0, 0.0, 38.8]], "fractional_positions": {"H": "0.4375 0.6093 0.8201; 0.5688 0.1004 0.8153; 0.8704 0.3492 0.8147; 0.7374 0.5925 0.8133; 0.0561 0.4782 0.7953; 0.7968 0.9842 0.7770; 0.1495 0.9285 0.7698; 0.6121 0.2161 0.2234; 0.3118 0.7933 0.2142; 0.6343 0.9060 0.2128; 0.8764 0.7730 0.2008; 0.0516 0.4979 0.1799", "O": "0.9717 0.4647 0.8178; 0.5757 0.6686 0.8078; 0.6464 0.1904 0.8001; 0.3337 0.9518 0.7700; 0.8350 0.8897 0.7595; 0.2506 0.4903 0.7590; 0.7257 0.4538 0.7487; 0.1091 0.2061 0.7251; 0.2116 0.7455 0.7132; 0.6122 0.1349 0.7108; 0.7181 0.7148 0.7051; 0.3454 0.4580 0.6797; 0.8457 0.3906 0.6670; 0.2489 0.0000 0.6658; 0.7476 0.9617 0.6576; 0.1097 0.7135 0.6334; 0.2180 0.2510 0.6202; 0.6095 0.6378 0.6198; 0.7186 0.2133 0.6127; 0.3493 0.9604 0.5872; 0.8476 0.8911 0.5743; 0.2506 0.5042 0.5739; 0.7508 0.4655 0.5664; 0.1106 0.2152 0.5417; 0.2198 0.7539 0.5282; 0.6118 0.1408 0.5276; 0.7201 0.7145 0.5206; 0.3507 0.4625 0.4955; 0.8500 0.3929 0.4825; 0.2515 0.0071 0.4818; 0.7519 0.9674 0.4742; 0.1108 0.7175 0.4500; 0.2229 0.2568 0.4362; 0.6129 0.6425 0.4356; 0.7232 0.2166 0.4286; 0.3574 0.9629 0.4046; 0.8556 0.8934 0.3900; 0.2524 0.5118 0.3900; 0.7511 0.4698 0.3824; 0.1093 0.2165 0.3604; 0.2318 0.7643 0.3439; 0.6077 0.1366 0.3437; 0.7342 0.7175 0.3359; 0.3594 0.4637 0.3147; 0.8756 0.3637 0.3013; 0.2557 0.0230 0.2978; 0.7511 0.9753 0.2881; 0.1119 0.7264 0.2694; 0.6128 0.5858 0.2587; 0.2374 0.2660 0.2511; 0.7439 0.2245 0.2407; 0.3462 0.9215 0.2210; 0.8259 0.8999 0.2090; 0.0125 0.5639 0.2007", "Zr": "0.4533 0.2397 0.7539; 0.9505 0.9721 0.7048; 0.4490 0.7353 0.6634; 0.9523 0.4739 0.6148; 0.4532 0.2419 0.5714; 0.9538 0.9767 0.5223; 0.4542 0.7444 0.4793; 0.9551 0.4789 0.4307; 0.4572 0.2447 0.3874; 0.9557 0.9866 0.3379; 0.4666 0.7484 0.2955; 0.9704 0.4888 0.2516", "Hf": "0.5099 0.7020 0.7510; 0.0074 0.4841 0.7121; 0.5149 0.2240 0.6601; 0.0166 0.9918 0.6173; 0.5165 0.7242 0.5681; 0.0179 0.4943 0.5257; 0.5183 0.2268 0.4761; 0.0203 0.9968 0.4335; 0.5227 0.7310 0.3840; 0.0257 0.4998 0.3432; 0.5217 0.2434 0.2912; 0.0463 0.0148 0.2515"}}, "notes_on_the_results": {"doubts": ["The bare film that its change counts from lies on another cut of the crystal, so that change includes rearranging the film from one cut to the other.", "The bare film that its change counts from is only metastable, 0.46 J/m² over one that has left the phase, in r²SCAN+rVV10.", "Some of its molecules are on no cation, and can turn at little cost, so its levels and the vacuum's step are those of just one of many nearly tied arrangements."]}, "run_times": ["a crystal's r²SCAN+rVV10 relaxation in VASP, with steps from PET-MAD, 2 runs (12 atoms): 255 to 281 s each on 16 vCPUs (AMD EPYC, Intel Xeon).", "a search of the faces with the learned potential PET-MAD, 6 runs (72 to 90 atoms): 675 to 1,367 s each on 16 vCPUs (AMD EPYC, Intel Xeon).", "a film's r²SCAN+rVV10 relaxation in VASP, with steps from PET-MAD, 29 runs (72 to 90 atoms): 646 to 8,376 s each on 16 vCPUs (AMD EPYC, Intel Xeon).", "relaxations with the learned potential PET-MAD, 5 runs (72 to 90 atoms): 39 to 209 s each on 8 vCPUs (AMD EPYC, Intel Xeon).", "a film's single points in VASP, in r²SCAN+rVV10, r²SCAN, PBEsol and the LDA, with Bader's charges by critic2, 2 runs (72 to 90 atoms): 1,973 to 2,015 s each on 16 vCPUs (Intel Xeon).", "a film's one-shot HSE06 single point in VASP, after one in r²SCAN+rVV10 (90 atoms): 1,716 s on 32 vCPUs (AMD EPYC).", "a crystal's single points in VASP, in r²SCAN+rVV10, r²SCAN, PBEsol and the LDA, with Bader's charges by critic2 (12 atoms): 135 s on 8 vCPUs (AMD EPYC).", "a crystal's one-shot HSE06 single point in VASP, after one in r²SCAN+rVV10, 3 runs (12 atoms): 174 to 210 s each on 8 vCPUs (AMD EPYC).", "a crystal's single points in VASP, in r²SCAN+rVV10, r²SCAN, PBEsol and the LDA, with Bader's charges by critic2, 2 runs (12 atoms): 169 to 322 s each on 16 vCPUs (AMD EPYC).", "a film's one-shot HSE06 single point in VASP, after one in r²SCAN+rVV10 (72 atoms): 2,198 s on 16 vCPUs (AMD EPYC).", "a molecule's r²SCAN+rVV10 relaxation in VASP, and its single points in the other functionals (3 atoms): 457 s on 16 vCPUs (AMD EPYC)."]}